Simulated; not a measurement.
{"formula": "LaRuAs2", "space_group": "I4/mmm", "property": "electric field gradients and quadrupole couplings", "method": {"name": "r²SCAN", "program": "dft", "known_error": "In our tests on 74 crystals, 83 quadrupole couplings of various elements lay typically 10% from the measured ones, and within 25% four times in five, though small ones can be far off."}, "notes": ["The gradients are for atoms at rest. Vzz is the tensor's principal value of largest size. A coupling is the size of eQVzz/h, for the isotope's tabulated quadrupole moment Q (Stone, IAEA, INDC(NDS)-0833, 2021). A site's number counts its element's sites in the structure's order."], "caution": "Some of these results are doubtful; see the notes after them.", "values": {"sites": {"La": {"Vzz_1e21_V_per_m2": -7.76, "asymmetry": 0.0, "isotope": "139La", "quadrupole_coupling_size_MHz": 38.7, "highest_NQR_line_MHz": 8.28}, "Ru": {"Vzz_1e21_V_per_m2": 3.42, "asymmetry": 0.0, "isotope": "101Ru", "quadrupole_coupling_size_MHz": 38.0, "highest_NQR_line_MHz": 11.4}, "As1": {"Vzz_1e21_V_per_m2": -28.2, "asymmetry": 0.64, "Vzz_axis": "along c", "isotope": "75As", "quadrupole_coupling_size_MHz": 212, "highest_NQR_line_MHz": 113}, "As2": {"Vzz_1e21_V_per_m2": -3.19, "asymmetry": 0.0, "Vzz_axis": "along c", "isotope": "75As", "quadrupole_coupling_size_MHz": 24.0, "highest_NQR_line_MHz": 12.0}}}, "structure": {"cell": {"a": 4.157, "c": 19.964}, "sites": [["La", "4e", 0, 0, 0.1125], ["Ru", "4d", 0, 0.5, 0.25], ["As", "4c", 0, 0.5, 0], ["As", "4e", 0, 0, 0.3136]], "relaxed_in": "r²SCAN", "starting_structure": "a calculated one from the Alexandria database"}, "ground_state": {"method": "r²SCAN", "program": "dft", "energy_above_hull_meV_per_atom": 76, "magnetic_order": "none"}, "notes_on_the_results": {"notes": ["By Löwdin's projections, As1's p orbital along the axis of Vzz holds 1.39 electrons, and the two across it 1.03 each on average; As2's p orbital along the axis of Vzz holds 1.23 electrons, and the two across it 1.17 each on average. These counts move charge from anions to cations, so they compare only between sites with like neighbours, and to about 0.03 electron. In our tests such counts followed large changes of a gradient, but not always those of about 10%.", "At La and Ru, a coarser mesh of k-points may change the gradient by up to a quarter, or by 0.04 × 10²¹ V/m² where it is small."]}, "run_times": {"this_property": ["r²SCAN single point with electric field gradients (8 atoms, 2,352 k-points): 15 s on 16 vCPUs (AMD EPYC).", "r²SCAN single point with electric field gradients (8 atoms, 1,125 k-points): 28 s on 4 vCPUs (AMD EPYC).", "r²SCAN single point (8 atoms, 576 k-points): 24 s on 4 vCPUs (AMD EPYC).", "Together these used 7.5 vCPU-minutes."]}}